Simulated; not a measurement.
{"formula": "YRuRhGa2", "space_group": "I-4m2", "property": "Bader charges", "method": {"name": "r²SCAN, with Bader's analysis of the density", "program": "our DFT code", "known_error": "In our tests on over 100 crystals, our DFT code's and VASP's mean charges of an element differed by 0.01 e in the median, and by about 0.3 e at most, in perchlorates, where our DFT code's match a calculation with all the electrons."}, "notes": ["A Bader charge is not an oxidation state: in a salt it's usually smaller, and in an alloy it also counts how the atoms share the space.", "Our own script averages the atoms' charges, and gives any maximum of the density on a bond between two like atoms of a non-metal or metalloid to those atoms.", "Electrons between the atoms, as in an electride, count as an atom's unless the density has a maximum there."], "values": {"mean_charges_e": {"Y": 1.83, "Ru": -0.88, "Rh": -0.96, "Ga": 0.0}, "mean_basin_volumes_Å3": {"Y": 15.7, "Ru": 21.1, "Rh": 20.6, "Ga": 15.8}}, "structure": {"cell": {"a": 4.34, "c": 9.439}, "sites": [["Y", "2a", 0, 0, 0], ["Ru", "2c", 0, 0.5, 0.25], ["Rh", "2d", 0, 0.5, 0.75], ["Ga", "4e", 0, 0, 0.3664]], "relaxed_in": "r²SCAN", "starting_structure": "a calculated one from the Alexandria database"}, "ground_state": {"method": "r²SCAN", "program": "our DFT code", "energy_above_hull_meV_per_atom": 24, "magnetic_order": "none"}, "run_times": {"this_property": ["Our DFT code, r²SCAN single point with Bader charges (5 atoms, 972 k-points): 20 s on 4 vCPUs (AMD EPYC)."]}}